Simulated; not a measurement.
{"formula": "Ca3BiO6", "space_group": "R-3", "property": "surface energy and work function", "of": {"face": "(1 1 -2 0)", "terminations": ["O, with 2 Ca at 0.61 Å beneath it as cut", "O, with Ca at 0.15 Å beneath it as cut"]}, "method": {"name": "r²SCAN on a slab", "program": "dft", "known_error": "In our r²SCAN tests on four faces of Fe and Ni, work functions were 0.25 to 1.0 eV too low, and Fe's mean surface energy matched measurement; other magnets' are untested."}, "notes": ["The slab was started in the crystal's magnetic order, and no other was tried at the face.", "The surface stress is rough: in our test on one face of a metal, it went from 0.8 to 1.9 N/m with the mesh and the thickness.", "The cut parts a slightly buckled plane of atoms, and a face that ends in the whole plane can have very different values.", "The cut breaks 14.3 Ca–O (2.30 to 2.46 Å) and 1.6 Bi–O (2.11 Å) bonds per nm², for the two new faces together.", "The slab's two sides differ, so its energy and stress are their means, and any pair of numbers is in the order of the terminations.", "The slab is bare and stoichiometric. A learned potential (PET-OMat) chose its cut and starting positions, from which r²SCAN relaxed it, with its middle held. A reconstruction may have been missed, and no other thickness was tried.", "The values leave out spin–orbit coupling.", "The remaining notes are on the crystal's structure and ground state.", "r²SCAN can give a metal moments that are too large, or that the real one lacks, and can choose the wrong order."], "caution": "Some of these results are doubtful; see the notes after them.", "structure": {"cell": {"a": 9.63, "c": 11.329}, "sites": [["Ca", "18f", 0.0385, 0.2675, 0.2084], ["Bi", "3a", 0, 0, 0], ["Bi", "3b", 0, 0, 0.5], ["O", "18f", 0.0268, 0.1816, 0.8844], ["O", "18f", 0.0286, 0.2007, 0.4046]], "relaxed_in": "r²SCAN", "starting_structure": "a calculated one from the Alexandria database", "slab": {"atoms": 60, "thickness_A": 14.4, "surface_cell": {"a": 6.72, "b": 9.38, "gamma": 92.2}}}, "values": {"mean_surface_energy_J_per_m2": 0.81, "work_function_eV": [5.05, 5.49], "mean_tensile_surface_stress_averaged_over_directions_N_per_m": -0.1, "outer_atoms_move_out_from_slab_middle_A": [{"O": -0.26}, {"O": -0.06}]}, "ground_state": {"method": "r²SCAN", "program": "dft", "energy_above_hull_meV_per_atom": 86, "magnetic_order": "ferromagnetic"}, "notes_on_the_results": {"notes": ["Relaxing moves Ca atoms by up to 1.5 Å, so the values are of a face that has rearranged, and may no longer end as it was cut.", "Another cut of this face gives 0.77 J/m², as the mean of its two sides.", "The remaining notes are on the crystal's structure and ground state.", "The crystal's carriers and moments are those of holes in its anions' p bands. A functional without exact exchange spreads such holes too far, and so can a hybrid on the same symmetric structure. A real crystal would probably trap them, on single anions or in bonds between two, and not be a magnetic metal."]}, "run_times": {"this_property": ["The learned potential PET-OMat, first guess at the structure, which DFT may not use (20 atoms): 9 s on 4 vCPUs (AMD EPYC).", "The learned potential PET-OMat, screening and relaxations of candidate slabs, 4 runs: from 1.9 min (at most 96 atoms, 1 face) to 6.3 min (at most 96 atoms, 12 faces) on 16 vCPUs (AMD EPYC), summing to 16 min.", "r²SCAN relaxation in a fixed cell, 4 runs (spin-polarised, cell with vacuum): from 5.4 min (80 atoms, 18 k-points, 8 steps) to 10 min (60 atoms, 24 k-points, 12 steps) on 16 vCPUs (AMD EPYC), summing to 30 min.", "r²SCAN single point, 7 runs (spin-polarised): from 89 s (20 atoms, 756 k-points) to 12 min (80 atoms, 36 k-points, cell with vacuum) on 16 vCPUs (AMD EPYC), summing to 45 min.", "Together these used 24 vCPU-hours.", "These runs were for 4 cuts of its faces together."]}}